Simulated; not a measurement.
{"series": "β-Hydride elimination from X in TaCl4X, in the gas", "what_changes": "the ligand X", "about": "These values are gathered from the members' own records, and the series may have further members that aren't given here. A pair of members is compared in the methods that have both. The methods disagree on it if two put it in opposite orders, each by more than any stated margin, and it's otherwise too close to tell if one is within that margin. Signs are counted likewise. A percentage is null where the mean size is within the margin. Agreement between methods doesn't show that they're right.", "quantities": [{"quantity": "the reaction's enthalpy at 298 K, in kJ/mol", "methods_and_checks": ["Single points, in Gaussian bases, on PBE0-D3(BJ) structures, with shared vibrational and spin–orbit terms. CCSD(T) is in a triple-zeta basis, with MP2's correction to quadruple zeta. A member may never have been made. The check that follows covers only the members that are marked as within it. On 16 measured enthalpies of reductive elimination (of H2, CH4, SiH4 or a halogen, mostly from groups 13 and 14), ωB97M-V is off by a mean of 11 kJ/mol (3.7%), and passes the marks that were set beforehand."], "members": [{"member": "TaEtCl4 (X = Et)", "ωB97M-V": 121.9, "PBE0-D3(BJ)": 135.5, "r²SCAN-D4": 129.5, "ωB97M(2)": 126.6, "CCSD(T)": 120.6}, {"member": "Ta(nPr)Cl4 (X = nPr, propyl)", "ωB97M-V": 110.9, "PBE0-D3(BJ)": 122.1, "r²SCAN-D4": 115.4, "ωB97M(2)": 117.0, "CCSD(T)": 112.3}, {"member": "Ta(iPr)Cl4 (X = iPr, isopropyl)", "ωB97M-V": 107.3, "PBE0-D3(BJ)": 118.4, "r²SCAN-D4": 112.0, "ωB97M(2)": 114.0, "CCSD(T)": 108.9}, {"member": "Ta(nBu)Cl4 (X = nBu, butyl)", "ωB97M-V": 114.1, "PBE0-D3(BJ)": 125.3, "r²SCAN-D4": 118.4, "ωB97M(2)": 120.5, "CCSD(T)": 115.9}, {"member": "Ta(iBu)Cl4 (X = iBu, isobutyl)", "ωB97M-V": 101.8, "PBE0-D3(BJ)": 110.6, "r²SCAN-D4": 102.5, "ωB97M(2)": 107.9, "CCSD(T)": 104.1}, {"member": "Ta(tBu)Cl4 (X = tBu, tert-butyl)", "ωB97M-V": 86.0, "PBE0-D3(BJ)": 93.5, "r²SCAN-D4": 86.2, "ωB97M(2)": 94.9, "CCSD(T)": 90.4}, {"member": "Ta(vinyl)Cl4 (X = vinyl, vinyl)", "ωB97M-V": 169.7, "PBE0-D3(BJ)": 191.5, "r²SCAN-D4": 185.7, "ωB97M(2)": 170.5, "CCSD(T)": 167.8}, {"member": "TaCl4(NHMe) (X = NHMe, methylamido)", "ωB97M-V": 216.0, "PBE0-D3(BJ)": 228.1, "r²SCAN-D4": 225.8, "ωB97M(2)": 223.3, "CCSD(T)": 219.1}, {"member": "TaCl4(NHEt) (X = NHEt, ethylamido)", "ωB97M-V": 199.7, "PBE0-D3(BJ)": 209.0, "r²SCAN-D4": 205.1, "ωB97M(2)": 208.5, "CCSD(T)": 206.5}, {"member": "TaCl4(NHiPr) (X = NHiPr, isopropylamido)", "ωB97M-V": 191.5, "PBE0-D3(BJ)": 199.0, "r²SCAN-D4": 194.4, "ωB97M(2)": 201.6, "CCSD(T)": 200.5}, {"member": "TaCl4(NMe2) (X = NMe2, dimethylamido)", "ωB97M-V": 205.6, "PBE0-D3(BJ)": 216.1, "r²SCAN-D4": 212.4, "ωB97M(2)": 215.6, "CCSD(T)": 210.9}, {"member": "TaCl4(NEtMe) (X = NEtMe, ethylmethylamido)", "ωB97M-V": 189.3, "PBE0-D3(BJ)": 197.5, "r²SCAN-D4": 192.1, "ωB97M(2)": 200.4, "CCSD(T)": 197.9}, {"member": "TaCl4(NEt2) (X = NEt2, diethylamido)", "ωB97M-V": 191.8, "PBE0-D3(BJ)": 200.0, "r²SCAN-D4": 193.6, "ωB97M(2)": 203.2, "CCSD(T)": 201.0}, {"member": "TaCl4(NiPr2) (X = NiPr2, diisopropylamido)", "ωB97M-V": 183.3, "PBE0-D3(BJ)": 190.2, "r²SCAN-D4": 181.0, "ωB97M(2)": 196.3, "CCSD(T)": 194.4}, {"member": "TaCl4(OMe) (X = OMe, methoxo)", "ωB97M-V": 235.5, "PBE0-D3(BJ)": 244.7, "r²SCAN-D4": 249.4, "ωB97M(2)": 242.4, "CCSD(T)": 243.3}, {"member": "TaCl4(OEt) (X = OEt, ethoxo)", "ωB97M-V": 216.7, "PBE0-D3(BJ)": 221.4, "r²SCAN-D4": 223.5, "ωB97M(2)": 223.0, "CCSD(T)": 225.8}, {"member": "TaCl4(OiPr) (X = OiPr, isopropoxo)", "note": "In PBE0-D3(BJ), the saddle keeps 1 stray imaginary mode, of up to 50i cm⁻¹, which pushing the atoms that way didn't remove.", "ωB97M-V": 205.9, "PBE0-D3(BJ)": 209.2, "r²SCAN-D4": 210.1, "ωB97M(2)": 214.5, "CCSD(T)": 218.2}, {"member": "TaCl4(O2CH) (X = O2CH, formato)", "ωB97M-V": 119.6, "PBE0-D3(BJ)": 113.8, "r²SCAN-D4": 118.8, "ωB97M(2)": 121.5, "CCSD(T)": 125.6}], "agreement": {"margin": 4.0, "all methods": {"on_each_member's_sign": {"agree": 18, "disagree": 0}, "on_each_pair's_order": {"agree": 137, "disagree": 7, "too_close_to_tell": 9}}, "PBE0-D3(BJ) against ωB97M-V": {"on_each_member's_sign": {"agree": 18, "disagree": 0}, "on_each_pair's_order": {"agree": 139, "disagree": 3, "too_close_to_tell": 11}, "mean_difference": 8.85, "mean_absolute_difference_as_percent_of_the_mean_size": 5.8, "mean_absolute_difference_in_changes_between_members_as_percent_of_their_mean_size": 9.9}, "r²SCAN-D4 against ωB97M-V": {"on_each_member's_sign": {"agree": 18, "disagree": 0}, "on_each_pair's_order": {"agree": 142, "disagree": 1, "too_close_to_tell": 10}, "mean_difference": 4.96, "mean_absolute_difference_as_percent_of_the_mean_size": 3.2, "mean_absolute_difference_in_changes_between_members_as_percent_of_their_mean_size": 9.6}, "ωB97M(2) against ωB97M-V": {"on_each_member's_sign": {"agree": 18, "disagree": 0}, "on_each_pair's_order": {"agree": 144, "disagree": 0, "too_close_to_tell": 9}, "mean_difference": 7.51, "mean_absolute_difference_as_percent_of_the_mean_size": 4.6, "mean_absolute_difference_in_changes_between_members_as_percent_of_their_mean_size": 6.4}, "CCSD(T) against ωB97M-V": {"on_each_member's_sign": {"agree": 18, "disagree": 0}, "on_each_pair's_order": {"agree": 143, "disagree": 0, "too_close_to_tell": 10}, "mean_difference": 5.37, "mean_absolute_difference_as_percent_of_the_mean_size": 3.5, "mean_absolute_difference_in_changes_between_members_as_percent_of_their_mean_size": 8.8}}}, {"quantity": "the saddle point's enthalpy over the separate reactants at 298 K, in kJ/mol", "methods_and_checks": ["Single points, in Gaussian bases, on PBE0-D3(BJ) structures, with shared vibrational and spin–orbit terms. CCSD(T) is in a triple-zeta basis, with MP2's correction to quadruple zeta. A member may never have been made. The check that follows covers only the members that are marked as within it. A check on 9 measured activation energies (of β-hydride elimination from alkyls of B, Al and Ga, and of the decay of SiH4, Si2H6 and GeH4) missed its marks, as only 5 gave a saddle in PBE0. With ωB97M-V added for such saddles, 9 of the same cases give one, and ωB97M-V is off by a mean of 10 kJ/mol (6.3%), and most on Si2H6, whose saddle lies under its products. Its changes between like molecules are 83% off, and too few are clear for a verdict."], "members": [{"member": "TaEtCl4 (X = Et)", "note": "In enthalpy the saddle lies below the separate products, so parting those takes more than this barrier.", "ωB97M-V": 101.7, "PBE0-D3(BJ)": 111.0, "r²SCAN-D4": 108.0, "ωB97M(2)": 102.2, "CCSD(T)": 102.6}, {"member": "Ta(nPr)Cl4 (X = nPr, propyl)", "note": "In enthalpy the saddle lies below the separate products, so parting those takes more than this barrier.", "ωB97M-V": 86.9, "PBE0-D3(BJ)": 93.6, "r²SCAN-D4": 90.1, "ωB97M(2)": 87.6, "CCSD(T)": 89.8}, {"member": "Ta(iPr)Cl4 (X = iPr, isopropyl)", "note": "In enthalpy the saddle lies below the separate products, so parting those takes more than this barrier.", "ωB97M-V": 96.3, "PBE0-D3(BJ)": 101.2, "r²SCAN-D4": 98.8, "ωB97M(2)": 96.8, "CCSD(T)": 97.6}, {"member": "Ta(nBu)Cl4 (X = nBu, butyl)", "note": "In enthalpy the saddle lies below the separate products, so parting those takes more than this barrier.", "ωB97M-V": 83.2, "PBE0-D3(BJ)": 92.0, "r²SCAN-D4": 89.4, "ωB97M(2)": 84.8, "CCSD(T)": 87.1}, {"member": "Ta(iBu)Cl4 (X = iBu, isobutyl)", "note": "In enthalpy the saddle lies below the separate products, so parting those takes more than this barrier.", "ωB97M-V": 79.4, "PBE0-D3(BJ)": 84.6, "r²SCAN-D4": 80.0, "ωB97M(2)": 79.4, "CCSD(T)": 82.9}, {"member": "Ta(tBu)Cl4 (X = tBu, tert-butyl)", "ωB97M-V": 88.2, "PBE0-D3(BJ)": 87.6, "r²SCAN-D4": 85.7, "ωB97M(2)": 88.7, "CCSD(T)": 89.3}, {"member": "Ta(vinyl)Cl4 (X = vinyl, vinyl)", "note": "In enthalpy the saddle lies below the separate products, so parting those takes more than this barrier.", "ωB97M-V": 164.5, "PBE0-D3(BJ)": 178.8, "r²SCAN-D4": 176.9, "ωB97M(2)": 164.3, "CCSD(T)": 166.3}, {"member": "TaCl4(NHMe) (X = NHMe, methylamido)", "note": "In enthalpy the saddle lies below the separate products, so parting those takes more than this barrier.", "ωB97M-V": 179.9, "PBE0-D3(BJ)": 189.2, "r²SCAN-D4": 184.9, "ωB97M(2)": 182.8, "CCSD(T)": 183.8}, {"member": "TaCl4(NHEt) (X = NHEt, ethylamido)", "note": "In enthalpy the saddle lies below the separate products, so parting those takes more than this barrier.", "ωB97M-V": 152.5, "PBE0-D3(BJ)": 158.1, "r²SCAN-D4": 152.6, "ωB97M(2)": 156.3, "CCSD(T)": 159.3}, {"member": "TaCl4(NHiPr) (X = NHiPr, isopropylamido)", "note": "In enthalpy the saddle lies below the separate products, so parting those takes more than this barrier.", "ωB97M-V": 149.4, "PBE0-D3(BJ)": 153.8, "r²SCAN-D4": 148.2, "ωB97M(2)": 153.8, "CCSD(T)": 158.0}, {"member": "TaCl4(NMe2) (X = NMe2, dimethylamido)", "note": "In enthalpy the saddle lies below the separate products, so parting those takes more than this barrier.", "ωB97M-V": 176.7, "PBE0-D3(BJ)": 185.4, "r²SCAN-D4": 180.1, "ωB97M(2)": 180.0, "CCSD(T)": 179.5}, {"member": "TaCl4(NEtMe) (X = NEtMe, ethylmethylamido)", "note": "In enthalpy the saddle lies below the separate products, so parting those takes more than this barrier.", "ωB97M-V": 152.9, "PBE0-D3(BJ)": 158.9, "r²SCAN-D4": 152.3, "ωB97M(2)": 157.1, "CCSD(T)": 158.5}, {"member": "TaCl4(NEt2) (X = NEt2, diethylamido)", "note": "In enthalpy the saddle lies below the separate products, so parting those takes more than this barrier.", "ωB97M-V": 171.8, "PBE0-D3(BJ)": 180.5, "r²SCAN-D4": 174.1, "ωB97M(2)": 176.2, "CCSD(T)": 177.9}, {"member": "TaCl4(NiPr2) (X = NiPr2, diisopropylamido)", "note": "In enthalpy the saddle lies below the separate products, so parting those takes more than this barrier.", "ωB97M-V": 177.1, "PBE0-D3(BJ)": 184.0, "r²SCAN-D4": 177.1, "ωB97M(2)": 183.8, "CCSD(T)": 186.4}, {"member": "TaCl4(OMe) (X = OMe, methoxo)", "note": "In enthalpy the saddle lies below the separate products, so parting those takes more than this barrier.", "ωB97M-V": 212.8, "PBE0-D3(BJ)": 224.9, "r²SCAN-D4": 223.5, "ωB97M(2)": 217.1, "CCSD(T)": 221.3}, {"member": "TaCl4(OEt) (X = OEt, ethoxo)", "note": "In enthalpy the saddle lies below the separate products, so parting those takes more than this barrier.", "ωB97M-V": 176.1, "PBE0-D3(BJ)": 184.4, "r²SCAN-D4": 180.9, "ωB97M(2)": 180.0, "CCSD(T)": 186.2}, {"member": "TaCl4(OiPr) (X = OiPr, isopropoxo)", "note": "In enthalpy the saddle lies below the separate products, so parting those takes more than this barrier. In PBE0-D3(BJ), the saddle keeps 1 stray imaginary mode, of up to 50i cm⁻¹, which pushing the atoms that way didn't remove.", "ωB97M-V": 157.0, "PBE0-D3(BJ)": 164.1, "r²SCAN-D4": 159.7, "ωB97M(2)": 163.4, "CCSD(T)": 170.5}, {"member": "TaCl4(O2CH) (X = O2CH, formato)", "ωB97M-V": 146.5, "PBE0-D3(BJ)": 134.4, "r²SCAN-D4": 131.2, "ωB97M(2)": 145.1, "CCSD(T)": 151.7}], "agreement": {"margin": 4.0, "all methods": {"on_each_member's_sign": {"agree": 18, "disagree": 0}, "on_each_pair's_order": {"agree": 130, "disagree": 2, "too_close_to_tell": 21}}, "PBE0-D3(BJ) against ωB97M-V": {"on_each_member's_sign": {"agree": 18, "disagree": 0}, "on_each_pair's_order": {"agree": 135, "disagree": 1, "too_close_to_tell": 17}, "mean_difference": 6.31, "mean_absolute_difference_as_percent_of_the_mean_size": 5.4, "mean_absolute_difference_in_changes_between_members_as_percent_of_their_mean_size": 11.5}, "r²SCAN-D4 against ωB97M-V": {"on_each_member's_sign": {"agree": 18, "disagree": 0}, "on_each_pair's_order": {"agree": 134, "disagree": 0, "too_close_to_tell": 19}, "mean_difference": 2.26, "mean_absolute_difference_as_percent_of_the_mean_size": 3.1, "mean_absolute_difference_in_changes_between_members_as_percent_of_their_mean_size": 13.0}, "ωB97M(2) against ωB97M-V": {"on_each_member's_sign": {"agree": 18, "disagree": 0}, "on_each_pair's_order": {"agree": 136, "disagree": 0, "too_close_to_tell": 17}, "mean_difference": 2.58, "mean_absolute_difference_as_percent_of_the_mean_size": 1.9, "mean_absolute_difference_in_changes_between_members_as_percent_of_their_mean_size": 5.8}, "CCSD(T) against ωB97M-V": {"on_each_member's_sign": {"agree": 18, "disagree": 0}, "on_each_pair's_order": {"agree": 137, "disagree": 1, "too_close_to_tell": 15}, "mean_difference": 5.32, "mean_absolute_difference_as_percent_of_the_mean_size": 3.8, "mean_absolute_difference_in_changes_between_members_as_percent_of_their_mean_size": 8.7}}}]}